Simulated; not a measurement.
{"formula": "Cu4O(SeO3)3", "space_group": "P-1", "property": "effective masses", "method": {"name": "r²SCAN without spin–orbit coupling or phonons, as the bare bands' conductivity masses, averaged over each edge's carriers at 300 K", "program": "The DFT code and BoltzTraP2 26.3.1", "known_error": "We have no test on magnets or on bands as narrow as its electrons' and holes', whose masses depend strongly on the functional, and whose real carriers often hop as small polarons."}, "notes": ["A carrier's mass is the harmonic mean over directions.", "The distance to the next band is the least at one k-point, among the states within 0.1 eV of the edge.", "The moments are held in their order, which a real crystal may have lost at 300 K. Another order, even of nearly the same energy, can halve or double a heavy mass.", "Values are capped at 50 mₑ. A heavier mass is only rough, and the interpolation's noise can make it far too light.", "The remaining notes are on the crystal's structure and ground state.", "r²SCAN can choose the wrong magnetic order, or give one to a crystal that really has none."], "caution": "Some of these results are doubtful; see the notes after them.", "values": {"electron_mass_mₑ": 9.6, "electron_masses_by_direction_mₑ": {"at 4° from a": 4.3, "at 13° from [1−1−1]": 14, "at 13° from [01−1]": "over 50"}, "electron_density_of_states_mass_mₑ": 6.2, "effective_density_of_conduction_states_at_300_K_per_cm3": 3.9e+20, "distance_to_the_next_conduction_band_of_its_spin_eV": 0.05, "hole_mass_mₑ": 34, "hole_masses_by_direction_mₑ": {"at 4° from [01−1]": 18, "at 3° from [111]": 38, "at 23° from the normal to the bc plane": "over 50"}, "hole_density_of_states_mass_mₑ": 11, "effective_density_of_valence_states_at_300_K_per_cm3": 8.9e+20, "distance_to_the_next_valence_band_of_its_spin_eV": 0.02}, "structure": {"cell": {"a": 8.012, "b": 8.182, "c": 8.357, "alpha": 77.81, "beta": 65.6, "gamma": 81.49}, "sites": [["Cu", "2i", 0.0162, 0.3718, 0.1737], ["Cu", "2i", 0.1067, 0.1622, 0.4807], ["Cu", "2i", 0.1799, 0.5493, 0.3901], ["Cu", "2i", 0.4119, 0.4441, 0.7324], ["Se", "2i", 0.1025, 0.2081, 0.8315], ["Se", "2i", 0.3362, 0.8125, 0.5294], ["Se", "2i", 0.4464, 0.2808, 0.1175], ["O", "2i", 0.0171, 0.6424, 0.0421], ["O", "2i", 0.0298, 0.3853, 0.3956], ["O", "2i", 0.0379, 0.7926, 0.2741], ["O", "2i", 0.1296, 0.9215, 0.5729], ["O", "2i", 0.2602, 0.6542, 0.7115], ["O", "2i", 0.2774, 0.3191, 0.6622], ["O", "2i", 0.2842, 0.3321, 0.0296], ["O", "2i", 0.3497, 0.1322, 0.2927], ["O", "2i", 0.3576, 0.7063, 0.3631], ["O", "2i", 0.4111, 0.4577, 0.2181]], "relaxed_in": "r²SCAN", "starting_structure": "a calculated one from the Materials Project"}, "ground_state": {"method": "r²SCAN", "program": "dft", "energy_above_hull_meV_per_atom": 0, "magnetic_order": "antiferromagnetic"}, "notes_on_the_results": {"notes": ["Electrons: 4.32 mₑ at 4° from a, 14.3 at 13° from [1−1−1] and 94 at 13° from [01−1], with a harmonic mean of 9.62. Their density-of-states mass, with all bands and valleys, is 6.18 mₑ. At the edge's own wavevector, the next band of its spin lies 0.16 eV higher. Among the states within 0.1 eV of the edge, that vertical distance falls to about 0.05 eV.", "Holes: 17.6 mₑ at 4° from [01−1], 37.9 at 3° from [111] and 160 at 23° from the normal to the bc plane, with a harmonic mean of 33.6. Their density-of-states mass, with all bands and valleys, is 10.8 mₑ. At the edge's own wavevector, the next band of its spin lies 0.11 eV lower. Among the states within 0.1 eV of the edge, that vertical distance falls to about 0.02 eV.", "The gap of these bands, 1.04 eV, is well under HSE06's, 3.23, but HSE06 can overstate the gaps of such compounds, so either may be the nearer.", "The magnetic cell is twice as large as the crystal's primitive cell. That folds the bands, so the next band can be the same one, brought from another wavevector.", "The remaining notes are on the crystal's structure and ground state.", "Without a U, the gap in r²SCAN of a compound with moments on an open d shell can be several times too narrow."]}, "run_times": {"this_property": ["r²SCAN single point with band energies, 9 runs (68 atoms, 48 k-points, spin-polarised): from 2.9 min (bands at 31 k-points) to 6.4 min (bands at 119 k-points) on 16 vCPUs (AMD EPYC), summing to 46 min.", "BoltzTraP2, band interpolation and Boltzmann transport (68 atoms, 32 bands, 228 irreducible k-points): 8 s on 4 vCPUs (AMD EPYC).", "Together these used 12 vCPU-hours."]}}